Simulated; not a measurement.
{"formula": "Sr2SnGeSe4", "space_group": "P2/m", "property": "infrared spectrum", "method": {"name": "r²SCAN+rVV10, from the harmonic vibrations at Γ and the Born charges, with the response to a field in r²SCAN", "program": "dft", "known_error": "In our tests of r²SCAN on 200 measured infrared and Raman lines of 41 crystals, half of the frequencies were within 1.6% and nine in ten within 7%, soft ones worst, but no intensity was compared with a measurement."}, "notes": ["By symmetry, the optical modes are 4Ag + 2Bg, seen in Raman spectra alone; and 5Au + 10Bu, seen in infrared spectra alone.", "Only a few kinds of bond are examined in naming a mode's motion, so it may also stretch others.", "The lines are at their harmonic, transverse frequencies, and a negative one is imaginary. Stability away from Γ wasn't calculated. Intensities are areas, averaged over directions and for a mole of the formula as it's written. A relative one has the largest as 100, and is null where symmetry forbids the line. Brackets give the direction of the field that is absorbed. Only the main shares of the kinetic energy are given.", "The values leave out spin–orbit coupling.", "The remaining notes are on the crystal's structure and ground state.", "The gap in r²SCAN+rVV10 is typically 20 to 30% too narrow, by our tests."], "caution": "Some of these results are doubtful; see the notes after them.", "values": {"infrared_active_lines": 15, "strongest_line_cm-1": null, "as_calculated_for_the_unstable_structure": {"strongest_line_cm-1": null, "its_intensity_km_per_mol": null, "total_intensity_km_per_mol": 3068, "highest_polar_longitudinal_frequency_cm-1": 200, "lines": [{"frequency_cm-1": -66, "symmetry": "Au (∥ b)", "relative_intensity": 100, "raman_active": false, "kinetic_energy": "Ge 75%, Se 22%"}, {"frequency_cm-1": -52, "symmetry": "Bu (⊥ b)", "relative_intensity": 63, "raman_active": false, "kinetic_energy": "Ge 53%, Se 29%"}, {"frequency_cm-1": 32, "symmetry": "Bu (⊥ b)", "relative_intensity": 93, "raman_active": false, "kinetic_energy": "Sn 39%, Se 31%, Ge 17%"}, {"frequency_cm-1": 56, "symmetry": "Au (∥ b)", "relative_intensity": 31, "raman_active": false, "kinetic_energy": "Sn 76%"}, {"frequency_cm-1": 62, "symmetry": "Au (∥ b)", "relative_intensity": 24, "raman_active": false, "kinetic_energy": "Se 51%, Sr 34%"}, {"frequency_cm-1": 62, "symmetry": "Bu (⊥ b)", "relative_intensity": 7, "raman_active": false, "kinetic_energy": "Se 27%, Ge 27%, Sn 24%"}, {"frequency_cm-1": 92, "symmetry": "Bu (⊥ b)", "relative_intensity": 2, "raman_active": false, "kinetic_energy": "Se 41%, Sr 26%, Ge 18%"}, {"frequency_cm-1": 108, "symmetry": "Ag", "relative_intensity": null, "raman_active": true, "kinetic_energy": "Se 100%"}, {"frequency_cm-1": 112, "symmetry": "Bg", "relative_intensity": null, "raman_active": true, "kinetic_energy": "Se 100%"}, {"frequency_cm-1": 112, "symmetry": "Bu (⊥ b)", "relative_intensity": 53, "raman_active": false, "kinetic_energy": "Se 46%, Sr 37%", "motion": "stretches Sr–Se"}, {"frequency_cm-1": 115, "symmetry": "Bu (⊥ b)", "relative_intensity": 79, "raman_active": false, "kinetic_energy": "Sr 48%, Se 35%, Sn 16%", "motion": "stretches Sr–Se"}, {"frequency_cm-1": 120, "symmetry": "Au (∥ b)", "relative_intensity": 58, "raman_active": false, "kinetic_energy": "Sr 69%, Se 30%", "motion": "stretches Sr–Se"}, {"frequency_cm-1": 133, "symmetry": "Bg", "relative_intensity": null, "raman_active": true, "kinetic_energy": "Se 100%"}, {"frequency_cm-1": 134, "symmetry": "Ag", "relative_intensity": null, "raman_active": true, "kinetic_energy": "Se 100%"}, {"frequency_cm-1": 137, "symmetry": "Bu (⊥ b)", "relative_intensity": 79, "raman_active": false, "kinetic_energy": "Se 48%, Sr 31%, Sn 15%", "motion": "stretches Sr–Se"}, {"frequency_cm-1": 141, "symmetry": "Ag", "relative_intensity": null, "raman_active": true, "kinetic_energy": "Se 100%"}, {"frequency_cm-1": 145, "symmetry": "Au (∥ b)", "relative_intensity": 59, "raman_active": false, "kinetic_energy": "Sr 60%, Se 40%", "motion": "stretches Sr–Se"}, {"frequency_cm-1": 146, "symmetry": "Bu (⊥ b)", "relative_intensity": 64, "raman_active": false, "kinetic_energy": "Se 46%, Sr 44%", "motion": "stretches Sr–Se"}, {"frequency_cm-1": 157, "symmetry": "Ag", "relative_intensity": null, "raman_active": true, "kinetic_energy": "Se 100%"}, {"frequency_cm-1": 160, "symmetry": "Bu (⊥ b)", "relative_intensity": 4, "raman_active": false, "kinetic_energy": "Sr 53%, Ge 26%, Sn 21%"}, {"frequency_cm-1": 168, "symmetry": "Bu (⊥ b)", "relative_intensity": 5, "raman_active": false, "kinetic_energy": "Sr 69%, Ge 16%", "motion": "stretches Sr–Se"}]}}, "structure": {"cell": {"a": 7.417, "b": 4.279, "c": 7.427, "beta": 109.4}, "sites": [["Sr", "1a", 0, 0, 0], ["Sr", "1e", 0.5, 0.5, 0], ["Sn", "1f", 0, 0.5, 0.5], ["Ge", "1g", 0.5, 0, 0.5], ["Se", "2m", 0.2542, 0, 0.7387], ["Se", "2n", 0.2633, 0.5, 0.267]], "relaxed_in": "r²SCAN+rVV10", "starting_structure": "a calculated one from the Alexandria database"}, "ground_state": {"method": "r²SCAN+rVV10", "program": "dft", "energy_above_hull_meV_per_atom": 126, "magnetic_order": "none"}, "notes_on_the_results": {"notes": ["The mode at 66i cm⁻¹ would give the strongest line if its frequency were real. The second strongest line, at 32 cm⁻¹, is 93% as strong as the strongest, so a small error could make them change places. No line or strength counts as a value, since the structure is unstable.", "The Born charges, as means over directions and each element's atoms, are 2.54 for Sr, 3.84 for Sn, 3.96 for Ge and −3.22 for Se. A line's dipole needn't follow from the mean Born charges, since their principal values run from 1.95 to 3.32 for Sr, from 2.29 to 4.76 for Sn and from 2.45 to 4.84 for Ge.", "An imaginary frequency means that in r²SCAN+rVV10 the crystal would distort along that vibration. Moving the atoms along the vibration at 66i cm⁻¹ would lower the space group to P2."]}, "run_times": {"this_property": ["r²SCAN+rVV10 finite-difference Γ-point phonons with their ground state (8 atoms, 120 k-points): 1.7 min on 16 vCPUs (Intel Xeon).", "r²SCAN DFPT permittivity and Born charges with their ground state (8 atoms, 120 k-points, 539-point k-mesh for the density and further k-points of its own for the field's response): 2.5 min on 16 vCPUs (Intel Xeon).", "Together these used 69 vCPU-minutes."]}}